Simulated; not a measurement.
{"formula": "In2Te5", "space_group": "Cc", "property": "point defect", "of": {"defect": "Te vacancy", "site": ["Te", "4a", 0.4879, 0.2701, 0.7404]}, "method": {"name": "r²SCAN+rVV10 supercell at one k-point, searched from several starting structures in PBEsol, corrected for its size, and set against HSE06's band edges, with the energies of the states that are stable or nearly so from a larger supercell of 112 atoms", "program": "VASP 6.6.1, with our DFT code for the band edges and the permittivity, and pydefect 0.10.1 for the correction", "known_error": "Seven anion vacancies' levels were 0.6 eV from measured ones on average; formation energies were 0.5 eV off for Schottky and Frenkel pairs, nearly all in halides, and a like calculation of neutral oxygen vacancies was 0.8 eV off; those tests had no larger supercell."}, "notes": ["An element's sites are numbered in the order in which the structure lists them.", "The remaining notes are on the crystal's structure and ground state.", "Without spin–orbit coupling, a narrow gap in r²SCAN+rVV10 of a compound of Sb, Te, Hg or Tl can be too wide as well as too narrow."], "caution": "Some of these results are doubtful; see the notes after them.", "values": {"host_band_gap_eV": 1.33, "stable_charges": [0, -1], "further_charges_may_be_stable": true, "transition_levels": [{"charges": "0/-1", "above_valence_band_eV": 0.96, "below_conduction_band_eV": 0.36}], "formation_energy_with_fermi_level_at_valence_band_top_eV": {"0": 0.9, "-1": 1.86}, "formation_energy_with_fermi_level_in_mid_gap_eV": 0.9, "growth_for_these_energies": {"favours_the_defect": "most", "chemical_potentials_from_elements_at_0_K_eV": {"Te": -0.02}, "in_equilibrium_with": ["solid In₂Te₃ from our own calculations"]}, "opposite_growth": {"chemical_potentials_from_elements_at_0_K_eV": {"Te": 0.0}, "in_equilibrium_with": ["elemental Te"], "adds_to_formation_energy_eV": 0.02}, "unpaired_electrons": {"0": 0, "-1": 1}, "capture_of_a_carrier": {"charge_before": -1, "captures": "hole", "zero_phonon_line_eV": 0.96, "relaxation_energy_eV": 0.33, "mean_phonon_energy_meV": 9, "huang_rhys_factor": 37.4, "classical_barrier_to_nonradiative_capture_eV": 0.3, "emission_peak_if_radiative_eV": 0.63, "emission_width_at_300_K_eV": 0.31}}, "structure": {"cell": {"a": 4.333, "b": 16.617, "c": 13.64, "beta": 91.17}, "sites": [["In", "4a", 0, 0.0026, 0], ["In", "4a", 0.0111, 0.3845, 0.1692], ["Te", "4a", 0.0116, 0.0102, 0.7115], ["Te", "4a", 0.024, 0.3065, 0.5897], ["Te", "4a", 0.4674, 0.3408, 0.4366], ["Te", "4a", 0.4879, 0.2701, 0.7404], ["Te", "4a", 0.4957, 0.1026, 0.458]], "relaxed_in": "r²SCAN+rVV10", "starting_structure": "a calculated one from the Materials Project"}, "ground_state": {"method": "r²SCAN+rVV10", "program": "our DFT code", "energy_above_hull_meV_per_atom": 0, "magnetic_order": "none"}, "notes_on_the_results": {"notes": ["Charges from +2 to −2 were calculated, in a supercell of 56 atoms whose images lie 10.5 Å apart. There, at one mean-value k-point, away from Γ, VASP relaxed 46 defect structures with PBEsol, and then, with r²SCAN+rVV10, the best at each charge that the defect held. A relaxation stops, often at its first step in the second functional, once it is predicted to gain under 4 meV more in the first or 8 meV in the second, and that gain is counted. One that runs out of steps may have up to 50 meV left. The size correction (after Kumagai and Oba) uses a static permittivity taken as 12 to 103 by axis. In our DFT code's perturbation theory with r²SCAN a polar vibration is too near zero in frequency to fix the permittivity, and that vibration is taken as real and very soft. Each of three sites of Te had its own search through the charges. The numbers here are for the site Te4, on which the defect costs least in r²SCAN+rVV10, to within 0.1 eV, in mid-gap. Of the five sites that Te has, only three were calculated.", "Aligned by the mean electrostatic potential, HSE06's valence-band top lies 0.15 eV below r²SCAN+rVV10's, and its conduction-band bottom 0.14 eV above r²SCAN+rVV10's, whose gap is 1.04 eV with the supercell's settings. These values leave out spin–orbit coupling, which narrows the ground state's gap by 0.09 eV. Unless it is said below, a deep level stays put while those edges move, so its depth changes by that edge's shift.", "With r²SCAN+rVV10, VASP also relaxed the states that are stable or nearly so in a larger supercell, of 112 atoms whose images lie 16.6 Å apart, and corrected them likewise. That changed their energies by −0.11 eV at +2, −0.11 eV at +1, −0.12 eV at 0, −0.09 eV at −1 and −0.15 eV at −2. The results include those changes, while the structures, the relaxation that follows a capture and any other state's energy are the first cell's. Counting from the valence-band top, the first cell alone gave (+2/0) at 0.07 eV; (0/−1) at 0.93 eV. Not all of that is settled. A still larger cell might move the formation energy by up to as much again, either way.", "At a charge of 0, its nearest In (at first 2.75 Å away) moves about 0.45 Å inwards, and its 2 nearest Te (at first 2.91 to 3.19 Å away) move about 0.05 Å inwards. At a charge of −1, with one unpaired electron and 77% of the atoms' spin on four Te, its nearest In (at first 2.75 Å away) moves about 0.5 Å inwards, and its 2 nearest Te (at first 2.91 to 3.19 Å away) move about 0.3 Å inwards. At a charge of +2, its nearest In (at first 2.75 Å away) moves by under 0.05 Å on average, and its 2 nearest Te (at first 2.91 to 3.19 Å away) move about 0.2 Å inwards.", "At a charge of −1 the defect can capture a hole from the valence-band top, which frees 0.96 eV. The atoms then move, by 6.5 amu^½ Å in mass-weighted distance, and give 0.33 eV to phonons, so the emission peaks at 0.63 eV. Of that relaxation, 0.06 eV is the correction for the cell's size, mostly for the ions' polarisation beyond it. The motion and its forces are only those within the cell. By the forces that set off that motion, the phonons' mean energy is 9 meV, and so the Huang–Rhys factor is 37. That makes the band 0.13 eV wide at half its height in the cold, and 0.31 eV at 300 K. The two states' parabolas cross 0.30 eV up, which is the classical barrier to capture without light. Any error in HSE06's gap passes into these energies. Stiff modes rule the phonons' mean energy, so the Huang–Rhys factor is a lower bound. In our tests in GaN, this method's emission peaks were 0.15 to 0.9 eV too low.", "At a charge of +2 at least one starting structure didn't settle, or rearranged the whole cell, and is left out.", "The levels on the other sites are only for information, and are from r²SCAN+rVV10's energies in the first supercell, counted from HSE06's valence-band top. On Te5 it costs 0.61 eV more in mid-gap, and has (+2/0) at 0.16 eV; (0/−2) at 1.14 eV. On Te1 it costs 0.64 eV more in mid-gap, and has (+2/0) at 0.18 eV; (0/−2) at 1.18 eV.", "These further numbers aren't settled. A state at a charge of −2 isn't counted, since a carrier is too loosely held for this method to be trusted on its energy. If it is counted, then by r²SCAN+rVV10's own states, at +2, +1, 0, −1 and −2, (−1/−2) lies 0.12 eV below the conduction-band bottom. A carrier in a wide orbital is counted from its band edge there, and moves with it from r²SCAN to HSE06. The energy of so spread an electron depends on the cell. At its one k-point, the perfect crystal's lowest empty level lies 0.12 eV above the conduction-band bottom.", "The charge +1 misses being stable by 0.14 eV. But its hole is taken to move with the valence-band top from r²SCAN to HSE06, which adds 0.15 eV, while those at +2 aren't, in much the same structure. So it may be stable, and its energy and levels aren't settled. Whether a charge more positive than 0 is stable isn't known, since that turns on an energy that this method can't give.", "These numbers aren't settled, and are only for information. With the Fermi level at the valence-band top, the formation energy came out at 0.77 eV at a charge of +2 and 0.98 eV at +1. Counted from the valence-band top, the runs put the level (+2/0) at 0.07 eV."]}, "run_times": {"this_property": ["Our DFT code, r²SCAN single point (14 atoms, 24 k-points): 15 s on 4 vCPUs (AMD EPYC).", "Our DFT code, r²SCAN single point (14 atoms, 96 k-points): 16 s on 16 vCPUs (AMD EPYC).", "Our DFT code, r²SCAN single point with band energies, 3 runs (14 atoms, 24 k-points): from 15 s (bands at 51 k-points) to 18 s (bands at 67 k-points) on 16 vCPUs (AMD EPYC), summing to 50 s.", "Our DFT code, r²SCAN single point with band energies (14 atoms, 45 k-points, bands at 4 k-points): 29 s on 4 vCPUs (AMD EPYC).", "Our DFT code, HSE06 single point with band energies (14 atoms, 45 k-points, bands at 8 k-points): 6.6 min on 32 vCPUs (AMD EPYC).", "Our DFT code, r²SCAN DFPT Γ-point phonons, permittivity and Born charges with their ground state (14 atoms, 81 k-points, 300-point k-mesh for the density and further k-points of its own for the field's response): 8.6 min on 16 vCPUs (AMD EPYC).", "Our DFT code, r²SCAN DFPT Γ-point phonons with their ground state (14 atoms, 180 k-points): 6.0 min on 16 vCPUs (AMD EPYC).", "pydefect, finite-size charge corrections, 54 runs: 2 to 4 s each on 4 vCPUs, summing to 2.7 min.", "Its runs, timed or not, include those on the perfect crystal, and any on an element, but not those behind its hull of competing phases."]}}